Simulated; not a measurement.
{"formula": "La2Ti2O7", "space_group": "Cmc2_1", "property": "Bader charges", "method": {"name": "r²SCAN, with Bader's analysis of the density", "program": "our DFT code", "known_error": "In our tests on over 100 crystals, our DFT code's and VASP's mean charges of an element differed by 0.01 e in the median, and by about 0.3 e at most, in perchlorates, where our DFT code's match a calculation with all the electrons."}, "notes": ["Sites are numbered by element in the order of the structure's list, and are given only where an element's atoms differ by 0.05 e or more.", "A Bader charge is not an oxidation state: in a salt it's usually smaller, and in an alloy it also counts how the atoms share the space.", "Our own script averages the atoms' charges, and gives any maximum of the density on a bond between two like atoms of a non-metal or metalloid to those atoms.", "The remaining notes are on the crystal's structure and ground state.", "A real form can lie above another if it is made at high pressure or temperature. DFT can also misrank two forms, as r²SCAN puts rutile above anatase, and hcp Co above bcc.", "In a wide-gap oxide of Ti, V, Nb, Ta, Mo or W, the gap in r²SCAN is typically 0 to 15% below the measured edge of absorption, by our tests."], "caution": "The crystal's structure or ground state is in some doubt; see the notes after the results.", "structure": {"cell": {"a": 3.907, "b": 25.595, "c": 5.585}, "sites": [["La", "4a", 0, 0.0524, 0], ["La", "4a", 0, 0.2021, 0.4172], ["Ti", "4a", 0, 0.337, 0.4585], ["Ti", "4a", 0, 0.4391, 0.9979], ["O", "4a", 0, 0.0497, 0.5286], ["O", "4a", 0, 0.1535, 1.0008], ["O", "4a", 0, 0.2805, 0.6737], ["O", "4a", 0, 0.2977, 0.1939], ["O", "4a", 0, 0.3829, 0.8103], ["O", "4a", 0, 0.4078, 0.3178], ["O", "4a", 0, 0.4889, 0.7387]], "relaxed_in": "r²SCAN", "starting_structure": "a measured one from the Crystallography Open Database"}, "values": {"mean_charges_e": {"La": 2.2, "Ti": 2.3, "O": -1.29}, "charges_of_unlike_sites_e": {"O1": -1.32, "O2": -1.3, "O3": -1.28, "O4": -1.24, "O5": -1.23, "O6": -1.3, "O7": -1.33}, "mean_basin_volumes_Å3": {"La": 17.8, "Ti": 6.9, "O": 12.9}}, "ground_state": {"method": "r²SCAN", "program": "our DFT code", "energy_above_hull_meV_per_atom": 6, "magnetic_order": "none"}, "notes_on_the_results": {"notes": ["The remaining notes are on the crystal's structure and ground state.", "The crystal lies 6 meV per atom above another structure of this formula, a measured one (COD 1001022) in space group P2_1."]}, "run_times": {"this_property": ["Our DFT code, r²SCAN single point with Bader charges (22 atoms, 160 k-points): 30 s on 16 vCPUs (AMD EPYC)."]}}